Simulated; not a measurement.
{"formula": "Ca3Fe2Si4O14", "space_group": "C2/c", "property": "relaxed structure and formation energy", "method": {"name": "r²SCAN+U (U = 2.5 eV on Fe)", "program": "dft", "known_error": "On oxides and halides with a U in our tests, it missed measured formation enthalpies by 0.03 eV per atom and volumes by 1% on average. Its competing phases and elements may have used any of our builds. Put on one zero, their energies agreed within 0.13 meV per atom in nine of ten, but about one magnetic run in fifty ended in another state."}, "notes": ["A learned potential took the relaxation's first steps, and DFT finished it. No distortion of lower symmetry was looked for, except any that an order of spins or orbitals brings, so the crystal may be unstable against one.", "The hull is built from a list of measured and predicted phases of these elements, in the same method. Most of those were relaxed by a learned potential and then loosely by DFT, which in a few left the potential's cell as it was.", "The energies of the metals with a U, and of O₂, F₂ and Cl₂, each have a shift that is fitted to measured formation enthalpies.", "A label such as Ca1 counts that element's sites, in the structure's order.", "The formation energy is relative to fcc Ca, Fe's fitted energy, diamond Si and O₂'s fitted energy.", "In our tests on oxides, the gap in r²SCAN with a U missed measured ones by 0.5 eV on average, and was about as often too wide as too narrow.", "r²SCAN+U can choose the wrong magnetic order, or give one to a crystal that really has none."], "structure": {"cell": {"a": 16.957, "b": 7.666, "c": 10.036, "beta": 123.7}, "sites": [["Ca", "4e", 0, 0.3437, 0.25], ["Ca", "8f", 0.1995, 0.0337, 0.4615], ["Fe", "4a", 0, 0, 0], ["Fe", "4e", 0, 0.7933, 0.25], ["Si", "8f", 0.1266, 0.3414, 0.6466], ["Si", "8f", 0.1758, 0.2906, 0.153], ["O", "8f", 0.0528, 0.4071, 0.6876], ["O", "8f", 0.0705, 0.0337, 0.723], ["O", "8f", 0.0862, 0.2051, 0.4993], ["O", "8f", 0.0989, 0.1693, 0.0062], ["O", "8f", 0.1667, 0.4938, 0.0905], ["O", "8f", 0.1814, 0.2885, 0.317], ["O", "8f", 0.2228, 0.2763, 0.819]], "relaxed_in": "r²SCAN+U (U = 2.5 eV on Fe)", "before_relaxation": {"source": "a calculated one from the Materials Project", "space_group": "C2/c", "cell": {"a": 17.223, "b": 7.754, "c": 10.178, "beta": 124.24}, "sites": [["Ca", "4e", 0, 0.3475, 0.25], ["Ca", "8f", 0.1982, 0.0358, 0.46], ["Fe", "4a", 0, 0, 0], ["Fe", "4e", 0, 0.7917, 0.25], ["Si", "8f", 0.1259, 0.3417, 0.6468], ["Si", "8f", 0.1755, 0.2903, 0.1542], ["O", "8f", 0.0534, 0.406, 0.6899], ["O", "8f", 0.0717, 0.0343, 0.7246], ["O", "8f", 0.0835, 0.2073, 0.497], ["O", "8f", 0.098, 0.1691, 0.0055], ["O", "8f", 0.1653, 0.4929, 0.0914], ["O", "8f", 0.1822, 0.2879, 0.319], ["O", "8f", 0.2232, 0.2744, 0.8168]]}}, "values": {"formation_energy_eV_per_atom": -2.942, "energy_above_hull_meV_per_atom": 46, "band_gap_eV": 2.27, "gap_is_direct": true, "least_direct_gap_eV": 2.27, "density_g_per_cm3": 3.48, "volume_Å3_per_atom": 11.8, "magnetic_order": "ferrimagnetic", "kind_of_order_is_decided_in_this_method": true, "net_moment_μB_per_formula_unit": 0.0, "dimensions_of_bonding": 3, "is_polar": false, "nearest_neighbours_Å": {"Si–O": 1.6, "Fe–O": 1.88, "Ca–O": 2.23}, "neighbours": {"Ca1": "6 O (4 at 2.34 and 2 at 2.79 Å) [4 more O at 3.20 to 3.24 Å]", "Ca2": "8 O at 2.23 to 2.91 Å", "Fe1 and Fe2": "6 O at 1.88 to 2.17 Å [FeO₆ octahedron, uneven bonds, angles 83 to 106°]", "Si1 and Si2": "4 O at 1.60 to 1.67 Å [SiO₄ tetrahedron, angles 102 to 119°]", "O1": "1 Si at 1.60 Å, 1 Fe at 2.04 Å (Si–O–Fe 112°) and 1 Ca at 2.34 Å", "O2": "2 Fe at 1.88 and 1.90 Å (103° apart) and 1 Ca at 2.23 Å", "O3": "1 Si at 1.62 Å, 1 Fe at 2.15 Å and 2 Ca at 2.34 and 2.52 Å", "O4": "1 Si at 1.61 Å, 2 Fe at 2.09 and 2.17 Å and 1 Ca at 2.53 Å", "O5": "2 Si at 1.65 and 1.67 Å (124° apart) and 1 Ca at 2.61 Å", "O6": "1 Si at 1.60 Å and 3 Ca (1 at 2.35, 1 at 2.43 and 1 at 2.79 Å)", "O7": "2 Si at 1.66 Å (126° apart) and 2 Ca at 2.70 and 2.91 Å"}, "shortest_distances_of_other_pairs_Å": {"Si–Si": 2.93, "Fe–Fe": 2.97, "Fe–Si": 3.04, "Ca–Si": 3.3, "Ca–Fe": 3.37, "Ca–Ca": 3.61}, "lowest_mixture_of_other_formulas": [{"formula": "Ca3Fe2Si3O12", "space_group": "Ia-3d", "share_of_atoms": 0.87, "formation_energy_eV_per_atom": -2.969, "structure_is_from": "the Materials Project"}, {"formula": "SiO2", "space_group": "P3_221", "share_of_atoms": 0.13, "formation_energy_eV_per_atom": -3.12, "structure_is_from": "the Materials Project"}], "energy_above_that_mixture_meV_per_atom": 46}, "notes_on_the_results": {"notes": ["Through its 6 O, Ca1 shares edges with 2 Ca and 1 Fe, and corners with 2 Ca (Ca–O–Ca 112°), 2 Fe and 6 Si. Through its 8 O, Ca2 shares edges with 3 Ca, 2 Fe and 2 Si, and corners with 1 Ca, 1 Fe and 6 Si. Through its 6 O, Fe1 shares edges with 2 Ca and 2 Fe, and corners with 4 Ca and 4 Si. Through its 6 O, Fe2 shares edges with 3 Ca and 2 Fe, and corners with 4 Si. Through its 4 O, Si1 shares corners with 6 Ca, 2 Fe and 2 Si (Si–O–Si 124 to 126°). Through its 4 O, Si2 shares edges with 2 Ca, and corners with 3 Ca, 2 Fe and 2 Si (Si–O–Si 124 to 126°).", "No other structure of this formula was found to lie lower.", "Its opposed Fe moments are equal, as in an antiferromagnet, and it counts as ferrimagnetic only because no symmetry relates their sites.", "Occupations of the d shells' natural orbitals, out of 1 for each spin, with U = 2.5 eV on Fe: Fe1, majority 1.00 × 3, 0.99, 0.98 and minority 0.28, 0.17, 0.15, 0.14, 0.05; Fe2, majority 1.00 × 3, 0.99 × 2 and minority 0.30, 0.19, 0.12, 0.09 × 2.", "The band gap is direct, at Γ. Both edges of the gap belong to the spin of the negative moments. The conduction bands are as low at the zone-boundary point k = (0.5, 0.5, 0), to within 0.01 eV. Here k is in the reciprocal axes of the conventional cell."]}, "run_times": {"relaxation_and_ground_state": ["The learned potential PET-OMat, first guess at the structure, which DFT may not use (46 atoms): 13 s on 4 vCPUs (AMD EPYC).", "r²SCAN+U single point, 18 runs: from 8 s (46 atoms, 24 k-points, light settings) to 2.9 min (92 atoms, 64 k-points, spin-polarised) on 16 vCPUs (AMD EPYC), summing to 10 min.", "r²SCAN+U relaxation, 3 runs (spin-polarised): from 28 s (46 atoms, 24 k-points, 5 steps) to 72 s (92 atoms, 12 k-points, 7 steps) on 16 vCPUs (AMD EPYC), summing to 2.2 min.", "r²SCAN+U single point with band energies, 2 runs (46 atoms, 128 k-points, spin-polarised): 83 s (bands at 27 k-points) and 94 s (bands at 46 k-points) on 16 vCPUs (AMD EPYC).", "Together these used 4.1 vCPU-hours."]}}